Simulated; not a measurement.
{"formula": "KNa4Ag3F12", "space_group": "Im-3", "property": "magnetic ordering temperature, exchange couplings and magnons", "method": {"name": "r²SCAN linear response, with a classical Monte Carlo", "program": "The DFT code and UppASD 6.0.2"}, "notes": ["These values belong to the calculated collinear order, which may well not be the real one, and another order would have others.", "The spins are turned slightly, with all the electrons free to relax, and the energy is mapped on E = −Σ J e·e over pairs of unit vectors, so a positive J favours parallel spins.", "The Curie–Weiss temperature is much rougher than an ordering temperature, and can have the wrong sign where couplings compete.", "A coupling's neighbours are the number of such pairs that an atom of its first site has, on average.", "The remaining notes are on the crystal's structure and ground state.", "Without a U, r²SCAN can turn an insulating oxide or halide with moments into a metal.", "r²SCAN can give a metal moments that are too large, or that the real one lacks, and can choose the wrong order."], "caution": "Some of these results are doubtful; see the notes after them.", "structure": {"cell": {"a": 8.236}, "sites": [["K", "2a", 0, 0, 0], ["Na", "8c", 0.25, 0.25, 0.25], ["Ag", "6b", 0, 0.5, 0.5], ["F", "24g", 0, 0.1683, 0.3201]], "relaxed_in": "r²SCAN", "starting_structure": "a calculated one from the Alexandria database"}, "values": {"curie_temperature_K": 1.1, "mean_field_temperature_K": 1.3, "curie_weiss_temperature_K": 1.3, "model_keeps_the_order": true, "magnon_bandwidth_meV": 1.5, "spin_wave_stiffness_meV_Å2": 6.1, "exchange_stiffness_pJ_per_m": 0.02, "mean_spins_with_what_they_induce_μB": {"Ag": 0.67}, "chief_couplings": [{"pair": "Ag–Ag", "distance_Å": 4.12, "neighbours": 4, "J_meV": 0.0}, {"pair": "Ag–Ag", "distance_Å": 5.82, "neighbours": 8, "J_meV": 0.04}]}, "ground_state": {"method": "r²SCAN", "program": "dft", "energy_above_hull_meV_per_atom": 2, "magnetic_order": "ferromagnetic", "kind_of_order_is_decided_in_this_method": false}, "notes_on_the_results": {"notes": ["An oxide or a halide without a gap is often a false metal, whose couplings can be far from the real crystal's.", "In this calculation it is a metal. Divalent silver is like divalent copper, for which KCuF₃ came out over four times too warm, and it has hardly been tested here.", "All of one atom's couplings add up to: Ag +0.34 meV. The model fades them out between 12 and 24 Å, and each sum is of the faded ones, though the chief couplings are given whole.", "In the model this order is stable against every small turn, so no spiral, canting or other order lies lower.", "Moments this small change their size as they turn, which the model leaves out, so the temperatures may be wrong by a factor of two or more.", "The magnons are from linear spin-wave theory without anisotropy. The higher magnons would be broadened by the electrons' spin flips. The model holds these small moments at a fixed size, so its magnons may be far off.", "The response is on a k-mesh of 343 points, with a smearing of 0.1 eV.", "A metal's distant couplings converge slowly. In our test on 142 metals of up to 16 atoms, by the force theorem, a k-mesh 1.5 times as fine, with the couplings faded out by 36 Å, changed the mean-field temperature by a median 1%. It changed those stiffnesses and magnon speeds that we would give as values by a median 3%, and one in ten by over 14%, and it reversed the order's stability against small turns in 9 of the metals.", "The remaining notes are on the crystal's structure and ground state.", "The magnetic order is undecided, since the lowest states are too close to rank with confidence.", "The ground state's Fermi level lies less than 0.1 eV above a gap of about 1.4 eV, with 2 electrons between them for every 20 atoms, and less than 0.1 eV below a gap of about 0.9 eV, with 1 hole between them for every 20 atoms."]}, "run_times": {"this_property": ["r²SCAN single point (20 atoms, 4×4×4 k-mesh, spin-polarised, light settings): 14 s on 4 vCPUs (Intel Xeon).", "r²SCAN single point with exchange couplings (20 atoms, 7×7×7 k-mesh, spin-polarised): 8.9 min on 8 vCPUs (Intel Xeon).", "UppASD, classical Heisenberg Monte Carlo temperature scan with the model's ground state and spin waves (3 spins and 888 couplings per cell, supercells of some thousands of spins): 91 s on 2 vCPUs (AMD EPYC).", "Together these used 75 vCPU-minutes."]}}